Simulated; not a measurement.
{"formula": "C14H16O3S", "space_group": "P-1", "property": "relaxed structure and formation energy", "method": {"name": "r²SCAN+rVV10", "program": "dft", "known_error": "On molecular and organic crystals with hydrogen in our tests, none with a Hubbard U, it put 14 formation energies 0.1 eV per atom below their measured enthalpies, and made volumes 5% too small, on average. Its competing phases and elements may have used any of our builds. Put on one zero, their energies agreed within 0.13 meV per atom in nine of ten, but about one magnetic run in fifty ended in another state."}, "notes": ["The hull is built from a list of measured and predicted phases of these elements, in the same method. Most of those were relaxed by a learned potential and then loosely by DFT, which in a few left the potential's cell as it was.", "The formation energy leaves out zero-point energy, which matters with so much hydrogen.", "The cohesive energy is relative to free atoms, and not to free molecules.", "An organic compound can lie far above the hull and still keep, since its bonds change only over high barriers.", "The groups are judged by their atoms' distances, and leave out bonds to metals.", "A label such as C1 counts that element's sites, in the structure's order.", "The formation energy is relative to graphite, H₂ molecules, O₂ molecules and orthorhombic S₈.", "Our list of phases has no other structure of this formula, so none was compared.", "In a crystal of molecules, the gap in r²SCAN+rVV10 was typically 35 to 45% narrower than by G₀W₀ in our tests."], "structure": {"cell": {"a": 5.061, "b": 7.713, "c": 16.481, "alpha": 97.39, "beta": 93.52, "gamma": 89.81}, "sites": [["C", "2i", 0.0346, 0.0754, 0.1427], ["C", "2i", 0.0351, 0.8732, 0.7794], ["C", "2i", 0.1199, 0.3062, 0.0528], ["C", "2i", 0.1712, 0.5503, 0.7098], ["C", "2i", 0.2247, 0.1507, 0.0922], ["C", "2i", 0.2416, 0.9901, 0.7642], ["C", "2i", 0.1933, 0.7146, 0.4957], ["C", "2i", 0.2798, 0.1072, 0.8361], ["C", "2i", 0.2443, 0.8467, 0.3645], ["C", "2i", 0.3977, 0.0048, 0.6988], ["C", "2i", 0.3657, 0.7276, 0.4242], ["C", "2i", 0.3817, 0.7471, 0.2207], ["C", "2i", 0.4121, 0.8635, 0.2938], ["C", "2i", 0.4656, 0.2405, 0.8458], ["H", "2i", 0.0475, 0.7984, 0.3415], ["H", "2i", 0.0039, 0.651, 0.4752], ["H", "2i", 0.1268, 0.4463, 0.6597], ["H", "2i", 0.1912, 0.578, 0.9818], ["H", "2i", 0.1489, 0.8444, 0.5267], ["H", "2i", 0.1966, 0.4948, 0.7673], ["H", "2i", 0.2149, 0.9769, 0.398], ["H", "2i", 0.2809, 0.0526, 0.0422], ["H", "2i", 0.2333, 0.6444, 0.2158], ["H", "2i", 0.353, 0.6163, 0.6989], ["H", "2i", 0.3733, 0.9135, 0.643], ["H", "2i", 0.2896, 0.6396, 0.541], ["H", "2i", 0.4059, 0.1936, 0.1284], ["H", "2i", 0.4377, 0.2218, 0.553], ["H", "2i", 0.3971, 0.5973, 0.3911], ["H", "2i", 0.4913, 0.3302, 0.9019], ["O", "2i", 0.1106, 0.0674, 0.8932], ["O", "2i", 0.1389, 0.6823, 0.9535], ["O", "2i", 0.2709, 0.4099, 0.0288], ["S", "2i", 0.1041, 0.2985, 0.2887]], "relaxed_in": "r²SCAN+rVV10", "before_relaxation": {"source": "a measured one from the Crystallography Open Database", "space_group": "P-1", "cell": {"a": 5.173, "b": 8.173, "c": 16.614, "alpha": 94.32, "beta": 95.83, "gamma": 91.11}, "sites": [["C", "2i", 0.0298, 0.0885, 0.1449], ["C", "2i", 0.0362, 0.8712, 0.7809], ["C", "2i", 0.118, 0.3122, 0.0549], ["C", "2i", 0.1689, 0.5703, 0.7223], ["C", "2i", 0.2179, 0.1641, 0.0952], ["C", "2i", 0.2351, 0.9892, 0.766], ["C", "2i", 0.2542, 0.704, 0.4918], ["C", "2i", 0.2718, 0.0937, 0.8353], ["C", "2i", 0.2792, 0.8294, 0.36], ["C", "2i", 0.3818, 0.0128, 0.7021], ["C", "2i", 0.4105, 0.7338, 0.4238], ["C", "2i", 0.4098, 0.7555, 0.2192], ["C", "2i", 0.4367, 0.8577, 0.2911], ["C", "2i", 0.4507, 0.2226, 0.845], ["H", "2i", 0.1182, 0.7722, 0.3382], ["H", "2i", 0.1265, 0.6183, 0.4747], ["H", "2i", 0.137, 0.4808, 0.6813], ["H", "2i", 0.1607, 0.5891, 0.9769], ["H", "2i", 0.1686, 0.8028, 0.5075], ["H", "2i", 0.1847, 0.5284, 0.7749], ["H", "2i", 0.2347, 0.9351, 0.3847], ["H", "2i", 0.262, 0.0824, 0.0537], ["H", "2i", 0.2906, 0.6678, 0.2148], ["H", "2i", 0.327, 0.6278, 0.7146], ["H", "2i", 0.359, 0.9425, 0.6552], ["H", "2i", 0.3665, 0.6716, 0.5371], ["H", "2i", 0.3761, 0.1955, 0.1298], ["H", "2i", 0.4293, 0.2084, 0.5542], ["H", "2i", 0.4567, 0.6287, 0.3989], ["H", "2i", 0.4752, 0.291, 0.8926], ["O", "2i", 0.1105, 0.0482, 0.8916], ["O", "2i", 0.126, 0.6733, 0.9546], ["O", "2i", 0.2757, 0.4084, 0.0311], ["S", "2i", 0.096, 0.292, 0.2853]]}}, "values": {"formation_energy_eV_per_atom": -0.229, "energy_above_hull_meV_per_atom": 148, "cohesive_energy_eV_per_atom": 4.84, "band_gap_eV": 3.57, "gap_is_direct": true, "least_direct_gap_eV": 3.57, "density_g_per_cm3": 1.38, "volume_Å3_per_atom": 9.36, "magnetic_order": "none", "covalent_groups_of_non_metals_per_formula_unit": {"C14H16O3S": 1}, "dimensions_of_bonding": 0, "is_polar": false, "nearest_neighbours_Å": {"H–O": 1.01, "C–H": 1.08, "C–O": 1.23, "C–C": 1.36, "C–S": 1.74}, "neighbours": {"C1 and C8": "2 C at 1.36 to 1.48 Å and 1 O at 1.37 to 1.38 Å", "C2": "2 C at 1.36 and 1.44 Å (107° apart) and 1 S at 1.74 Å", "C3": "2 O at 1.23 and 1.31 Å (124° apart) and 1 C at 1.51 Å", "C4": "3 H at 1.09 Å and 1 S at 1.81 Å", "C5, C9 and C11": "2 H at 1.09 to 1.10 Å (106 to 107° apart) and 2 C at 1.48 to 1.53 Å (C–C–C 112 to 114°)", "C6 and C13": "3 C at 1.39 to 1.50 Å", "C7": "3 H at 1.09 Å and 1 C at 1.52 Å", "C10, C12 and C14": "1 H at 1.08 to 1.09 Å and 2 C at 1.38 to 1.41 Å (C–C–C 116 to 122°)", "H1, H2, H3, H5, H6, H7, H8, H9, H10, H11, H12, H13, H14, H15 and H16": "1 C at 1.08 to 1.10 Å", "H4": "1 O at 1.01 Å, facing 1 O at 1.63 Å (O–H···O 179°)", "O1": "2 C at 1.37 and 1.38 Å (106° apart)", "O2": "1 H at 1.01 Å and 1 C at 1.31 Å", "O3": "1 C at 1.23 Å", "S": "2 C at 1.74 and 1.81 Å (99° apart)"}, "lowest_mixture_of_other_formulas": [{"formula": "CH4", "space_group": "I-43m", "share_of_atoms": 0.368, "formation_energy_eV_per_atom": -0.258, "structure_is_from": "the Materials Project"}, {"formula": "C", "share_of_atoms": 0.338}, {"formula": "H2O", "space_group": "R-3", "share_of_atoms": 0.265, "formation_energy_eV_per_atom": -1.067, "structure_is_from": "the Materials Project"}, {"formula": "S", "share_of_atoms": 0.029}], "energy_above_that_mixture_meV_per_atom": 148}, "measured": ["Measured at 298 K: a = 5.173 Å, b = 8.173 Å, c = 16.614 Å, α = 94.32°, β = 95.83° and γ = 91.11° (Choi et al., Acta Crystallographica E, 2009; COD 2221879). The relaxed volume is 8.6% smaller. In the measured cell, the relaxed fractional coordinates put the farthest atom 0.69 Å from its measured place."], "notes_on_the_results": {"notes": ["DFT reaches this structure both by itself and after a learned potential has taken the relaxation's first steps. No distortion of lower symmetry was looked for, except any that an order of spins or orbitals brings, so the crystal may be unstable against one.", "Its volume ends 9% smaller than in the measured structure from which it began. The calculation leaves out thermal and zero-point expansion.", "The strongest bonds, judged by their lengths, form separate C₁₄H₁₆O₃S groups, and the shortest contact between those is H–O at 1.63 Å. Between atoms other than H it is O–O at 2.64 Å.", "No moments survive from a start with parallel spins.", "The band gap is direct, at the zone-boundary point k = (0.5, 0, −0.5). The valence bands are as high at the zone-boundary point k = (0.5, 0, 0), to within 0.01 eV. Here k is in the reciprocal axes of the conventional cell."]}, "run_times": {"relaxation_and_ground_state": ["The learned potential PET-MAD, first guess at the structure, which DFT may not use (68 atoms): 82 s on 4 vCPUs (AMD EPYC).", "r²SCAN+rVV10 single point, 2 runs (68 atoms, spin-polarised): 15 s (12 k-points) and 15 s (18 k-points) on 16 vCPUs.", "r²SCAN+rVV10 relaxation, 5 runs (68 atoms): from 7 s (12 k-points, 2 steps) to 33 s (8 k-points, 17 steps) on 16 vCPUs, summing to 1.8 min.", "r²SCAN+rVV10 single point with band energies, 2 runs (68 atoms, 18 k-points): 11 s (bands at 29 k-points) and 46 s (bands at 70 k-points) on 16 vCPUs.", "Together these used 58 vCPU-minutes."]}}